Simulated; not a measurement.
{"series": "dissociative adsorption, as the face changes (reaction: SiH₂Cl₂(g) → SiH₂Cl* + Cl*; crystal: Si; cover of the other sites: none; at whichever two nearby dimer atoms give the lowest path (bare Si and bare Si))", "what_changes": "the face", "about": "These values are gathered from the members' own records, and the series may have further members that aren't given here. A pair of members is compared in the methods that have both. The methods disagree on it if two put it in opposite orders, each by more than any stated margin, and it's otherwise too close to tell if one is within that margin. Signs are counted likewise. A percentage is null where the mean size is within the margin. Agreement between methods doesn't show that they're right.", "quantities": [{"quantity": "the adsorption energy, in eV", "methods_and_checks": ["Plane-wave PAW DFT on slabs in the DFT code, with no zero-point terms. A learned potential proposed the structures, r²SCAN+rVV10 converged them, and any other method is a single point on those. This sort of step missed our check against measurements. Against 3 measured activation energies of hydrides' and HCl's sticking on Si(001) and Ge(001), with zero-point terms added and the lowest of our mechanisms for each, r²SCAN+rVV10 was off by 0.33 eV on average (98% of their mean size), and too low in each. On the same structures the error was 0.26 eV (77%) in HSE06-D3(BJ), 0.21 eV (62%) in rev-vdW-DF2, 0.19 eV (57%) in RPBE. An apparent activation energy of sticking is only a rough measure of the saddle's energy from the gas. RPBE has no dispersion term, so can put a state that dispersion binds, as it does a large adsorbed molecule, far too high. The methods' agreement is therefore also counted without it."], "members": [{"member": "(001)-2×1", "note": "Its own record lists a doubt.", "r²SCAN+rVV10": -0.46, "HSE06-D3(BJ)": -0.59, "rev-vdW-DF2": -0.43, "RPBE": 0.08}, {"member": "(001)-2×1 in a cell of four dimers", "note": "Its own record lists a doubt.", "r²SCAN+rVV10": -0.45, "HSE06-D3(BJ)": -0.59, "rev-vdW-DF2": -0.43, "RPBE": 0.1}], "agreement": {"margin": 0.03, "all methods but RPBE": {"on_each_member's_sign": {"agree": 2, "disagree": 0}, "on_each_pair's_order": {"agree": 0, "disagree": 0, "too_close_to_tell": 1}}, "all methods": {"on_each_member's_sign": {"agree": 0, "disagree": 2}, "on_each_pair's_order": {"agree": 0, "disagree": 0, "too_close_to_tell": 1}}, "HSE06-D3(BJ) against r²SCAN+rVV10": {"on_each_member's_sign": {"agree": 2, "disagree": 0}, "on_each_pair's_order": {"agree": 0, "disagree": 0, "too_close_to_tell": 1}, "mean_difference": -0.135, "mean_absolute_difference_as_percent_of_the_mean_size": 29.7, "mean_absolute_difference_in_changes_between_members_as_percent_of_their_mean_size": null}, "rev-vdW-DF2 against r²SCAN+rVV10": {"on_each_member's_sign": {"agree": 2, "disagree": 0}, "on_each_pair's_order": {"agree": 0, "disagree": 0, "too_close_to_tell": 1}, "mean_difference": 0.025, "mean_absolute_difference_as_percent_of_the_mean_size": 5.5, "mean_absolute_difference_in_changes_between_members_as_percent_of_their_mean_size": null}, "RPBE against r²SCAN+rVV10": {"on_each_member's_sign": {"agree": 0, "disagree": 2}, "on_each_pair's_order": {"agree": 0, "disagree": 0, "too_close_to_tell": 1}, "mean_difference": 0.545, "mean_absolute_difference_as_percent_of_the_mean_size": 119.8, "mean_absolute_difference_in_changes_between_members_as_percent_of_their_mean_size": null}}}, {"quantity": "the reaction energy, in eV", "methods_and_checks": ["Plane-wave PAW DFT on slabs in the DFT code, with no zero-point terms. A learned potential proposed the structures, r²SCAN+rVV10 converged them, and any other method is a single point on those. This sort of step missed our check against measurements. Against 3 measured activation energies of hydrides' and HCl's sticking on Si(001) and Ge(001), with zero-point terms added and the lowest of our mechanisms for each, r²SCAN+rVV10 was off by 0.33 eV on average (98% of their mean size), and too low in each. On the same structures the error was 0.26 eV (77%) in HSE06-D3(BJ), 0.21 eV (62%) in rev-vdW-DF2, 0.19 eV (57%) in RPBE. An apparent activation energy of sticking is only a rough measure of the saddle's energy from the gas. RPBE has no dispersion term, so can put a state that dispersion binds, as it does a large adsorbed molecule, far too high. The methods' agreement is therefore also counted without it."], "members": [{"member": "(001)-2×1", "note": "Its own record lists a doubt.", "r²SCAN+rVV10": -2.38, "HSE06-D3(BJ)": -2.53, "rev-vdW-DF2": -2.2, "RPBE": -1.54}, {"member": "(001)-2×1 in a cell of four dimers", "note": "Its own record lists a doubt.", "r²SCAN+rVV10": -2.38, "HSE06-D3(BJ)": -2.54, "rev-vdW-DF2": -2.21, "RPBE": -1.55}], "agreement": {"margin": 0.03, "all methods but RPBE": {"on_each_member's_sign": {"agree": 2, "disagree": 0}, "on_each_pair's_order": {"agree": 0, "disagree": 0, "too_close_to_tell": 1}}, "all methods": {"on_each_member's_sign": {"agree": 2, "disagree": 0}, "on_each_pair's_order": {"agree": 0, "disagree": 0, "too_close_to_tell": 1}}, "HSE06-D3(BJ) against r²SCAN+rVV10": {"on_each_member's_sign": {"agree": 2, "disagree": 0}, "on_each_pair's_order": {"agree": 0, "disagree": 0, "too_close_to_tell": 1}, "mean_difference": -0.155, "mean_absolute_difference_as_percent_of_the_mean_size": 6.5, "mean_absolute_difference_in_changes_between_members_as_percent_of_their_mean_size": null}, "rev-vdW-DF2 against r²SCAN+rVV10": {"on_each_member's_sign": {"agree": 2, "disagree": 0}, "on_each_pair's_order": {"agree": 0, "disagree": 0, "too_close_to_tell": 1}, "mean_difference": 0.175, "mean_absolute_difference_as_percent_of_the_mean_size": 7.4, "mean_absolute_difference_in_changes_between_members_as_percent_of_their_mean_size": null}, "RPBE against r²SCAN+rVV10": {"on_each_member's_sign": {"agree": 2, "disagree": 0}, "on_each_pair's_order": {"agree": 0, "disagree": 0, "too_close_to_tell": 1}, "mean_difference": 0.835, "mean_absolute_difference_as_percent_of_the_mean_size": 35.1, "mean_absolute_difference_in_changes_between_members_as_percent_of_their_mean_size": null}}}]}